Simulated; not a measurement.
{"formula": "LiIrB", "space_group": "Fddd", "property": "surface energy and work function", "of": {"face": "(0 1 0)", "terminations": ["2 Li, with B at 0.47 Å beneath it as cut", "B, with 2 Ir at 0.68 Å beneath it as cut"]}, "method": {"name": "r²SCAN on a slab", "program": "dft", "known_error": "In our r²SCAN tests, work functions were 0.2 eV too low on average and up to 0.7 (37 faces of 16 crystals), and five elements' mean surface energies within 21% of measurement; compounds' are untested."}, "notes": ["The surface stress is rough: in our test on one face of a metal, it went from 0.8 to 1.9 N/m with the mesh and the thickness.", "The cut breaks 12.5 Ir–B (2.13 Å), 12.5 Li–B (2.37 to 2.69 Å), 12.5 Li–Ir (2.57 to 2.88 Å), 6.2 Ir–Ir (2.77 Å) and 6.2 Li–Li (2.76 Å) bonds per nm², for the two new faces together.", "The slab's two sides differ, so its energy and stress are their means, and any pair of numbers is in the order of the terminations.", "The slab is bare and stoichiometric. A learned potential (PET-OMat) chose its cut and starting positions, from which r²SCAN relaxed it, with its middle held. A reconstruction may have been missed, and no other thickness was tried.", "The values leave out spin–orbit coupling."], "values": {"mean_surface_energy_J_per_m2": 2.12, "work_function_eV": [3.28, 5.2], "mean_tensile_surface_stress_averaged_over_directions_N_per_m": 1.8, "outer_atoms_move_out_from_slab_middle_A": [{"Li": 0.05}, {"B": -0.36}]}, "structure": {"origin_choice": 2, "cell": {"a": 6.131, "b": 9.184, "c": 10.444}, "sites": [["Li", "16c", 0, 0, 0], ["Ir", "16g", 0.125, 0.125, 0.4919], ["B", "16f", 0.125, 0.4487, 0.125]], "relaxed_in": "r²SCAN", "starting_structure": "a measured one from the Crystallography Open Database", "slab": {"atoms": 36, "thickness_A": 13.8, "surface_cell": {"a": 6.06, "b": 6.06, "gamma": 119.2}}}, "ground_state": {"method": "r²SCAN", "program": "dft", "energy_above_hull_meV_per_atom": 0, "magnetic_order": "none"}, "notes_on_the_results": {"notes": ["Another cut of this face gives 2.04 J/m²."]}, "run_times": {"this_property": ["The learned potential PET-OMat, first guess at the structure, which DFT may not use (12 atoms): 10 s on 4 vCPUs (AMD EPYC).", "The learned potential PET-OMat, screening and relaxations of candidate slabs, 3 runs (at most 112 atoms): from 70 s (1 face) to 5.9 min (12 faces) on 16 vCPUs, summing to 8.4 min.", "r²SCAN relaxation in a fixed cell, 6 runs (cell with vacuum): from 45 s (24 atoms, 49 k-points, 7 steps) to 98 s (48 atoms, 36 k-points, 6 steps) on 16 vCPUs (Intel Xeon), summing to 6.4 min.", "r²SCAN single point, 9 runs: from 16 s (12 atoms, 1,300 k-points) to 1.9 min (48 atoms, 72 k-points, cell with vacuum) on 16 vCPUs (Intel Xeon), summing to 8.6 min.", "Together these used 6.3 vCPU-hours.", "These runs were for 6 cuts of its faces together."]}}